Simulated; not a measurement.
{"film": "amorphous In–Ga–Zn oxide (In:Ga:Zn = 3:1:2)", "defect": "one added H", "method": "Plane-wave PAW DFT in VASP 6.6.1, with the potentials In_d, Ga_d_GW, Zn, O and H, at 450 eV, in a periodic amorphous cell of about 72 metal atoms, made self-consistent at the one k-point (¼, ¼, ¼). Each run begins with a rough one in PBEsol, which in a charged cell gives a BRMIX warning, as it starts from neutral atoms. Every run is a single point at a structure that r²SCAN relaxed in our DFT code, in a cell that a learned potential had quenched. A defect's structure is a minimum from a search about one site. It needn't be the lowest there, nor its charge the stable one. The cell has one defect for about 100 O, and a uniform background cancels any charge. Its O are matched to the perfect film's by the least movement, which also names any vacant site, and a distance from the defect is from the nearest of that site and its H. r²SCAN and LAK are meta-GGAs, and HSE06 is a screened hybrid. A quadrupole coupling, as NMR sees it, is C_Q = eQV_zz/h, where V_zz is the largest principal value in size of the electric field gradient at the nucleus, with the atoms at rest and no spin. η is that tensor's asymmetry, from 0 to 1, and near 1 the sign of C_Q means little. Q is 2.85783 for ²H, −25.58 for ¹⁷O, 772 for ¹¹⁵In, 107 for ⁷¹Ga and 122 for ⁶⁷Zn, in mb (Pyykkö, Mol. Phys. 116, 1328, 2018), the last good to 8%. The cores are frozen, so their polarisation is left out. The atoms described are any H, any hydroxyl's O, the nearest metal to any H on metal and, where electrons are trapped, the nearby metal or pair of metals whose spheres gain most s electrons in r²SCAN. Beside an H, those must also match the metals that hold the electrons in our DFT code. If that leaves no O or no metal, the most changed one is added, which is that within 4 Å whose 1s level the defect moves most, up or down. In, Ga and Zn count as bonded to O within 2.65, 2.35 and 2.5 Å, and to H within 2.45, 2.2 and 2.25, and H to O within 1.3.", "film's_making": "The film is modelled by 7 cubic, periodic and stoichiometric cells of 168 atoms, with no surface and no hydrogen of their own. A learned potential cooled each from a melt, at 10 K/ps from 1,900 to 700 K, at no pressure. 1 more of this film's cells was dropped for beginning to crystallise. r²SCAN relaxed the cells to zero pressure, though a cube keeps a shear stress of about 1 GPa, and aged them: it put a vacancy (neutral, and +2) or a proton at each O, or a hydride beside each metal atom, relaxed, undid that and relaxed again, and kept any form that was over 0.04 eV lower with no O–O or metal–metal bond. A wider search can still find lower ones. A sputtered or ALD film isn't made so, and its structure may differ.", "known_errors": "Against PySCF's r²SCAN with all electrons in 11 small molecules, the gradients at In, Ga and Zn were on average 10 to 12% too small with the usual potentials, and 2 to 4% with semicore ones, which free the next s and p shells. With either they were about 4% too small at O, and 3% too large at H. In four cells of amorphous InGaZnO₄, semicore potentials raised In's by 10%, Ga's by 9% and Zn's by 4%. No value here is corrected for that. In five defects' cells with the usual potentials, a cutoff of 600 eV or four k-points moved an element's in r²SCAN by under 1% on average. No larger cell was tried, and no second code has repeated a film.", "lab_check": "Against seven measured couplings of Zn, Ga and O in crystalline oxides and hydroxides, r²SCAN's median miss was 20%, which misses our bar of 15%, LAK's 20% and HSE06's 18%. r²SCAN's were 20 to 26% too small at three Ga, 43% at the one Zn, and up to 17% too large at three O. With semicore potentials, which we tried afterwards, its median miss was 18%. We found none at In or H, or in a film.", "series": "Quadrupole couplings: added H atoms in amorphous In–Ga–Zn oxide (In:Ga:Zn = 3:1:2)", "cell": {"name": "cell 5, site 79", "atoms_with_no_defect": "In36 Ga12 Zn24 O96", "side_Å": 13.01, "film's_density_g/cm³": 6.19}, "charge": "−1", "hydrogen_is": "H on metal", "atoms_within_4_Å_of_the_defect_or_described_below,_by_their_numbers_in_this_cell,_xyz_in_Å": "H 168: 0.00 0.00 0.00; Zn 62: 1.28 0.97 -0.26; In 11: -0.17 -1.99 -0.65; O 79: -2.16 0.73 1.13; Zn 61: -0.54 1.79 1.74; O 111: 1.51 -1.98 0.64; Zn 65: -2.60 -0.29 -0.50; O 162: -1.54 -0.89 -2.07; O 149: 0.57 1.96 -1.81; O 160: -2.05 -1.99 0.47; O 148: -0.03 0.14 2.96; O 74: 1.54 2.19 1.31; O 136: 1.15 -1.38 -2.39; Zn 69: -1.83 -0.77 2.41; In 20: -0.19 0.57 -3.11; O 112: 3.02 0.43 -0.93; In 2: 1.24 -1.59 2.63; O 133: -0.80 3.48 0.81; Ga 44: 2.93 -1.05 -1.97; O 154: -0.90 -2.47 2.86", "about_this_form": ["This form came from a search for H on metal, which usually isn't the lowest at this charge: in r²SCAN a hydroxyl beside a metal–metal bond is often lower."], "nuclei": [{"nucleus": "²H of atom 168", "is": "an H on metal", "neighbours_(and_how_many_O_each_metal_has)": "Zn at 1.63 Å (3 O), In at 2.10 Å (5 O); nearest O at 2.54 and 2.57 Å", "C_Q_MHz": {"r²SCAN": 0.056, "LAK": 0.058, "HSE06": 0.058}, "η": {"r²SCAN": 0.27, "LAK": 0.27, "HSE06": 0.27}}, {"nucleus": "¹⁷O of atom 112", "is": "the most changed O within 4 Å", "neighbours_(and_how_many_O_each_metal_has)": "Ga at 1.82 Å (4 O), Zn at 1.92 Å (4 O), Zn at 1.94 Å (3 O)", "from_the_defect_Å": 3.19, "in_the_perfect_film": "Ga at 1.87 Å (4 O), Zn at 1.99 Å (4 O), Zn at 2.14 Å (4 O), Ga at 2.14 Å (5 O)", "moved_from_there_Å": 0.37, "in_the_perfect_film_in_r²SCAN": {"C_Q_MHz": 3.4, "η": 0.67}, "C_Q_MHz": {"r²SCAN": 4.0, "LAK": 3.69, "HSE06": 4.19}, "η": {"r²SCAN": 0.74, "LAK": 0.81, "HSE06": 0.73}}, {"nucleus": "⁶⁷Zn of atom 62", "is": "the nearest metal to an H on metal", "neighbours": "O at 1.94, 1.97 and 2.00 Å; H at 1.63 Å; nearest metal Zn at 2.83 Å", "from_the_defect_Å": 1.63, "in_the_perfect_film": "O at 1.92, 1.92, 1.94 and 2.14 Å; nearest metal Ga at 2.91 Å", "moved_from_there_Å": 0.34, "in_the_perfect_film_in_r²SCAN": {"C_Q_MHz": 26.8, "η": 0.42}, "C_Q_MHz": {"r²SCAN": -12.8, "LAK": -13.1, "HSE06": -13.4}, "η": {"r²SCAN": 0.52, "LAK": 0.49, "HSE06": 0.48}}], "other_atoms_within_4_Å": {"columns": "the atom (and its neighbours), its distance from the defect in Å, C_Q in MHz in the perfect film in r²SCAN, the same here in r²SCAN, LAK and HSE06, and η here in r²SCAN", "rows": ["In 11 (5 O and 1 H, was 5 O) 2.10 -139 -114 -112 -121 0.60", "O 79 (InZn3) 2.54 1.73 -1.67 -1.48 -1.85 0.79", "Zn 61 (5 O, was 6 O) 2.55 14.7 19.9 20.4 20.1 0.85", "O 111 (In3, was In2Zn) 2.57 5.47 5.08 4.64 5.39 0.40", "Zn 65 (4 O) 2.67 32.1 33.8 34.5 34.1 0.06", "O 162 (In3Zn) 2.73 1.60 -1.45 -1.43 1.53 0.95", "O 149 (InGaZn) 2.73 4.45 4.26 3.93 4.41 0.47", "O 160 (In2Zn2) 2.89 4.36 3.84 3.65 4.01 0.90", "O 148 (InGaZn2) 2.96 2.71 -2.77 -2.64 -2.95 0.46", "O 74 (In2Zn2) 2.98 3.37 3.01 2.78 3.22 0.52", "O 136 (In2Ga2) 2.99 3.45 3.09 2.97 3.16 0.37", "Zn 69 (5 O) 3.12 -18.2 -20.3 -20.6 -20.6 0.75", "In 20 (6 O) 3.16 -283 -356 -354 -375 0.21", "In 2 (6 O) 3.31 210 -223 -221 -236 0.69", "O 133 (InGaZn) 3.66 5.38 5.28 4.83 5.50 0.65", "Ga 44 (4 O) 3.68 12.1 13.5 13.5 -14.2 0.99", "O 154 (In2GaZn) 3.89 2.96 2.73 2.55 2.89 0.92"]}, "run_times": ["r²SCAN ground state, with core levels and field gradients, in VASP, 2 runs (168 to 169 atoms): 536 to 627 s each on 16 vCPUs (AMD EPYC, Intel Xeon).", "LAK ground state, with core levels and field gradients, in VASP (169 atoms): 714 s on 16 vCPUs (Intel Xeon).", "HSE06 ground state, with core levels and field gradients, in VASP (169 atoms): 3,252 s on 16 vCPUs (AMD EPYC)."]}